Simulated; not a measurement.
{"material": "amorphous SiO₂/largely crystalline HfO₂ with an oxide layer of 50% Li and 50% U", "family": "dipole layers between amorphous silica and largely crystalline hafnia", "design": {"dopant": "Li", "codopant": "U", "share": 50}, "added_cations_1e14_per_cm2": {"Li": 3.63, "U": 3.63}, "method": "Learned potentials made this structure. NEP89 quenched the two films, and PET-MAD relaxed them, and then, with every mass set to 25 u, melted the middle of the stack at 5000 K, held it at 3200 K for 4.5 ps, cooled it to 1400 K in 9 ps and then to 100 K, and relaxed it. r²SCAN at 500 eV (PAW, Γ point, dipole correction) then relaxed it for up to 12 steps, towards 0.12 eV/Å. Atoms tagged 0 stayed where the potentials put them, and those tagged 2 moved as one body. The undoped stacks' and crystalline oxides' values were calculated beforehand in the DFT code, with the same PAW files. A threshold shift is the vacuum step of a blank, which is the same stack with a layer of HfO₂, less this stack's.", "check_against_measurements": "This method missed its check: for six elements, differences between mean shifts were 0.32 V off, where 0.25 was allowed and predicting no change gives 0.44. That supports a large change's direction, and not its size. The other quantities are unchecked. No measured shift was compared for Li. No measured shift was compared for U.", "limits": "There is no silicon channel, gate metal or fixed charge, and the layer was put at the interface by hand. The potentials have no explicit long-range electrostatics. PET-MAD's energies favour large dipoles more than r²SCAN's do, so it probably exaggerates differences between layers. The slab's free faces can set its gap. The melt's height is fixed by an assumed volume for each oxide, which the added thickness mostly repeats.", "note": "This is one small glass. Its step scatters from glass to glass by 0.6 to 1.2 V, depending on the layer, so only the mean of many is a prediction. A state's shares are as the DFT code divides it among the atoms, and another division would give other shares.", "zero_of_the_shifts": "The blank only adds HfO₂ to HfO₂, which should shift nothing, yet its vacuum step lies 0.26 ± 0.05 V from that of the stack with no layer, for an unknown cause. So the zero of these shifts is unsure by about that much, and those from the blank were mostly more negative than the measured ones.", "threshold_shift_of_all_cells_V": {"mean": -0.603, "standard_error": 0.077, "cells": 122, "mean_from_the_stack_with_no_layer": -0.338}, "r2SCAN": {"vacuum_step_hafnia_less_silica_eV": 0.811, "slab_gap_eV": 1.056, "highest_filled_state_shares": {"O": 0.95, "Si": 0.0, "Hf": 0.05, "U": 0.0, "Li": 0.0}, "lowest_empty_state_shares": {"O": 0.09, "Si": 0.0, "Hf": 0.0, "U": 0.91, "Li": 0.0}, "threshold_shift_V": -1.78, "largest_force_left_eV_per_angstrom": 0.417, "dopants": {"Li": {"effective_coordination_number": 3.28, "oxygen_bond_angstrom": 1.949, "share_of_its_oxygens_on_Si": 0.67, "share_of_its_oxygens_on_Hf": 0.25}, "U": {"effective_coordination_number": 3.93, "oxygen_bond_angstrom": 1.984, "share_of_its_oxygens_on_Si": 0.32, "share_of_its_oxygens_on_Hf": 0.42}}, "Si_O_Si_bridges": 40, "oxygens_on_one_Si": 16, "O_O_bonds": 0}, "structure_from_the_learned_potentials": {"cell_angstrom": [10.5, 10.5, 29.0], "elements": "O O O Si O O Si O O Si Si Si O O Si Si O Si O Si O Si Si Si O O Si O Si O O O Si Si O O Si O O Si O O Si O O O O O O O O O O Si O Si Si O O Si O O O O O O O O Si O O O O Hf Hf O O O O O O O O Hf Hf O O Hf O O O Hf O O O O Hf Hf O O O O Hf O Hf O O O Hf O Hf Hf O O O O O Hf Hf Hf O O O Hf Hf O O Hf O Hf O O O Hf O Hf O O O O Hf O Hf O O U O Li U O U O O O O Li O O O U O Li O O Li O", "tags": "0110111100111100010000100000110111010111101111010000110011100111100010102121122122212112121111111122221112222122121112211221221112222211211222111111111111111111111111", "positions_angstrom": [[9.99, 1.163, 5.262], [6.857, 1.329, 10.755], [6.71, 0.65, 18.638], [6.334, 0.602, 7.052], [9.968, 8.207, 9.193], [8.382, 8.668, 15.571], [8.067, 2.444, 10.866], [1.076, 8.315, 11.044], [8.33, 4.993, 7.754], [7.31, 4.896, 9.018], [0.161, 1.767, 9.271], [4.401, 8.648, 9.758], [8.853, 9.234, 12.773], [0.905, 2.927, 10.111], [10.016, 8.405, 7.642], [2.273, 7.023, 6.872], [2.165, 5.665, 5.974], [8.207, 8.245, 11.756], [5.89, 4.426, 8.338], [10.462, 2.546, 6.051], [2.137, 4.033, 8.043], [7.879, 7.685, 5.828], [5.995, 6.512, 11.1], [8.198, 4.75, 6.138], [9.816, 9.944, 7.142], [5.176, 10.099, 6.5], [4.969, 8.501, 6.722], [7.59, 0.715, 6.033], [5.506, 10.376, 17.916], [6.975, 6.332, 9.728], [8.616, 7.689, 7.266], [1.081, 6.658, 16.484], [1.777, 3.54, 11.377], [0.07, 7.261, 10.385], [2.608, 6.528, 8.397], [7.844, 3.792, 9.998], [9.007, 10.452, 5.816], [0.591, 5.868, 9.744], [5.765, 5.031, 11.634], [6.747, 10.407, 10.026], [2.566, 2.368, 12.131], [3.49, 7.952, 6.277], [7.854, 8.642, 17.081], [9.245, 7.074, 11.279], [9.221, 1.643, 10.027], [4.759, 0.557, 16.625], [8.546, 9.016, 5.065], [5.626, 5.863, 14.241], [6.987, 0.029, 8.417], [0.841, 7.789, 6.921], [8.214, 6.169, 5.295], [1.482, 3.083, 5.69], [4.662, 7.344, 10.687], [4.477, 6.341, 15.342], [6.249, 7.796, 5.984], [5.566, 3.624, 6.939], [2.023, 5.218, 9.192], [5.197, 5.98, 16.74], [0.905, 0.319, 9.607], [2.477, 4.132, 6.458], [10.492, 2.224, 7.634], [0.973, 9.874, 15.358], [7.728, 9.162, 10.429], [2.921, 9.214, 9.577], [9.296, 1.172, 15.751], [5.664, 2.043, 7.252], [4.088, 3.887, 6.311], [4.992, 8.235, 8.31], [1.732, 9.748, 10.568], [6.736, 4.058, 5.891], [0.904, 4.313, 12.476], [9.41, 3.754, 5.708], [3.648, 0.478, 21.921], [8.52, 0.543, 19.592], [2.235, 5.735, 22.406], [5.57, 7.127, 19.471], [2.339, 9.177, 20.375], [8.856, 2.236, 23.886], [8.858, 9.232, 23.887], [2.608, 5.77, 20.147], [1.12, 0.486, 22.121], [6.371, 3.987, 22.121], [0.798, 9.236, 23.933], [6.268, 5.671, 18.35], [10.152, 0.485, 23.513], [7.819, 4.266, 17.906], [1.873, 9.84, 17.678], [2.236, 9.235, 22.407], [3.152, 5.506, 14.906], [8.857, 5.737, 23.888], [6.295, 9.114, 17.12], [8.833, 3.891, 19.653], [2.873, 7.401, 18.063], [3.309, 0.865, 14.41], [7.912, 7.224, 17.891], [4.369, 9.76, 18.955], [3.8, 7.841, 19.747], [1.318, 5.941, 18.422], [8.9, 7.48, 21.929], [3.606, 9.233, 23.879], [8.9, 0.48, 21.93], [0.798, 2.236, 23.934], [8.723, 3.064, 16.489], [6.67, 0.125, 14.362], [0.074, 0.33, 17.242], [6.372, 0.488, 22.121], [3.647, 3.982, 21.923], [1.119, 3.985, 22.118], [4.9, 7.485, 23.508], [0.062, 4.54, 19.126], [7.488, 9.236, 22.414], [2.234, 2.236, 22.406], [5.244, 4.276, 19.266], [6.046, 2.235, 23.934], [1.818, 3.159, 14.864], [3.751, 1.956, 18.564], [9.272, 2.049, 18.176], [4.899, 0.484, 23.507], [10.152, 3.984, 23.512], [8.496, 10.282, 14.424], [2.199, 2.263, 20.357], [1.121, 7.484, 22.12], [6.373, 7.487, 22.123], [3.414, 3.826, 19.72], [4.9, 3.985, 23.507], [6.046, 5.735, 23.935], [4.757, 3.2, 15.837], [2.167, 8.332, 16.354], [7.883, 5.69, 20.167], [7.486, 2.236, 22.413], [3.605, 2.233, 23.877], [3.607, 5.736, 23.878], [0.8, 5.734, 23.933], [10.152, 7.484, 23.512], [0.454, 6.584, 13.906], [8.8, 7.495, 19.772], [3.649, 7.481, 21.922], [8.927, 9.631, 17.875], [7.913, 9.213, 20.3], [8.897, 3.984, 21.93], [7.487, 5.736, 22.415], [6.046, 9.237, 23.934], [2.35, 0.412, 19.438], [10.005, 4.271, 15.735], [2.281, 10.324, 11.951], [3.271, 2.512, 16.639], [5.314, 2.596, 13.126], [7.834, 7.867, 9.007], [6.416, 4.08, 13.458], [2.722, 4.625, 10.524], [1.608, 0.946, 13.725], [3.943, 7.926, 15.389], [0.113, 7.344, 19.222], [1.52, 1.825, 17.105], [5.237, 9.918, 10.351], [5.374, 9.499, 15.371], [6.864, 7.414, 12.136], [7.87, 2.268, 20.371], [2.616, 4.295, 17.879], [1.091, 5.021, 14.545], [7.273, 3.35, 15.099], [5.536, 1.435, 14.946], [8.054, 2.966, 12.378], [0.237, 0.376, 19.308], [4.212, 1.477, 12.069], [10.368, 1.012, 13.19]]}, "structure_after_r2SCAN": {"cell_angstrom": [10.5, 10.5, 29.0], "elements": "O O O Si O O Si O O Si Si Si O O Si Si O Si O Si O Si Si Si O O Si O Si O O O Si Si O O Si O O Si O O Si O O O O O O O O O O Si O Si Si O O Si O O O O O O O O Si O O O O Hf Hf O O O O O O O O Hf Hf O O Hf O O O Hf O O O O Hf Hf O O O O Hf O Hf O O O Hf O Hf Hf O O O O O Hf Hf Hf O O O Hf Hf O O Hf O Hf O O O Hf O Hf O O O O Hf O Hf O O U O Li U O U O O O O Li O O O U O Li O O Li O", "tags": "0110111100111100010000100000110111010111101111010000110011100111100010102121122122212112121111111122221112222122121112211221221112222211211222111111111111111111111111", "positions_angstrom": [[9.99, 1.163, 5.262], [6.931, 1.32, 10.772], [7.398, 0.707, 18.516], [6.334, 0.602, 7.052], [10.003, 8.15, 9.182], [9.052, 8.662, 15.439], [8.123, 2.471, 10.874], [1.103, 8.346, 11.037], [8.33, 4.993, 7.754], [7.31, 4.896, 9.018], [0.229, 1.776, 9.288], [4.449, 8.636, 9.779], [9.07, 9.268, 12.63], [1.032, 2.905, 10.12], [10.016, 8.405, 7.642], [2.273, 7.023, 6.872], [2.165, 5.665, 5.974], [8.288, 8.28, 11.722], [5.89, 4.426, 8.338], [10.462, 2.546, 6.051], [2.137, 4.033, 8.043], [7.879, 7.685, 5.828], [6.042, 6.525, 11.18], [8.198, 4.75, 6.138], [9.816, 9.944, 7.142], [5.176, 10.099, 6.5], [4.969, 8.501, 6.722], [7.59, 0.715, 6.033], [6.201, 10.414, 17.812], [6.993, 6.303, 9.781], [8.616, 7.689, 7.266], [1.886, 6.632, 16.263], [2.01, 3.487, 11.325], [0.123, 7.254, 10.408], [2.608, 6.528, 8.397], [7.839, 3.749, 9.939], [9.007, 10.452, 5.816], [0.662, 5.844, 9.818], [5.827, 5.094, 11.833], [6.807, 10.403, 10.027], [2.894, 2.323, 11.985], [3.49, 7.952, 6.277], [8.536, 8.686, 16.955], [9.276, 7.048, 11.269], [9.3, 1.684, 10.052], [5.473, 0.633, 16.518], [8.546, 9.016, 5.065], [6.615, 5.946, 14.34], [6.987, 0.029, 8.417], [0.841, 7.789, 6.921], [8.214, 6.169, 5.295], [1.482, 3.083, 5.69], [4.706, 7.333, 10.708], [5.264, 6.439, 15.283], [6.249, 7.796, 5.984], [5.566, 3.624, 6.939], [2.066, 5.212, 9.198], [5.863, 6.073, 16.717], [0.968, 0.321, 9.618], [2.477, 4.132, 6.458], [10.492, 2.224, 7.634], [1.503, 9.872, 15.186], [7.814, 9.17, 10.375], [2.97, 9.195, 9.569], [10.089, 1.282, 15.541], [5.664, 2.043, 7.252], [4.088, 3.887, 6.311], [4.992, 8.235, 8.31], [1.81, 9.754, 10.577], [6.736, 4.058, 5.891], [1.235, 4.246, 12.507], [9.41, 3.754, 5.708], [4.408, 0.52, 21.773], [9.219, 0.589, 19.46], [2.996, 5.776, 22.258], [6.275, 7.16, 19.36], [3.026, 9.195, 20.215], [9.617, 2.278, 23.738], [9.619, 9.274, 23.739], [3.356, 5.816, 19.95], [1.881, 0.527, 21.973], [7.132, 4.028, 21.973], [1.559, 9.277, 23.785], [7.018, 5.711, 18.275], [10.912, 0.526, 23.365], [8.588, 4.346, 17.738], [2.59, 9.972, 17.476], [2.997, 9.276, 22.259], [4.129, 5.499, 14.609], [9.618, 5.778, 23.74], [6.975, 9.155, 17.007], [9.583, 3.929, 19.494], [3.544, 7.506, 17.9], [3.668, 0.849, 14.324], [8.616, 7.287, 17.789], [5.061, 9.799, 18.83], [4.506, 7.868, 19.614], [2.055, 5.958, 18.267], [9.66, 7.521, 21.781], [4.367, 9.274, 23.731], [9.66, 0.522, 21.782], [1.558, 2.277, 23.786], [9.456, 3.174, 16.286], [7.383, 0.259, 14.432], [0.74, 0.416, 17.117], [7.133, 0.529, 21.973], [4.407, 4.024, 21.775], [1.879, 4.026, 21.97], [5.66, 7.526, 23.36], [0.832, 4.542, 18.951], [8.248, 9.277, 22.266], [2.995, 2.277, 22.258], [6.002, 4.276, 19.13], [6.806, 2.277, 23.786], [2.571, 3.287, 14.736], [4.416, 2.009, 18.364], [9.96, 2.09, 17.971], [5.66, 0.525, 23.359], [10.912, 4.026, 23.364], [9.167, 10.305, 14.324], [2.958, 2.305, 20.204], [1.882, 7.526, 21.972], [7.133, 7.528, 21.975], [4.168, 3.863, 19.57], [5.66, 4.026, 23.359], [6.807, 5.776, 23.787], [5.441, 3.303, 15.674], [2.876, 8.393, 16.215], [8.619, 5.723, 20.006], [8.247, 2.278, 22.265], [4.365, 2.274, 23.729], [4.367, 5.778, 23.73], [1.56, 5.775, 23.785], [10.912, 7.526, 23.364], [1.601, 6.754, 13.631], [9.555, 7.527, 19.65], [4.409, 7.522, 21.774], [9.602, 9.722, 17.692], [8.665, 9.244, 20.139], [9.657, 4.025, 21.782], [8.248, 5.777, 22.267], [6.807, 9.279, 23.786], [3.03, 0.438, 19.33], [10.739, 4.41, 15.506], [2.473, 10.284, 11.936], [3.927, 2.524, 16.48], [5.665, 2.537, 13.134], [7.91, 7.792, 9.052], [6.566, 4.046, 13.63], [2.874, 4.615, 10.455], [1.952, 0.982, 13.685], [4.666, 7.99, 15.266], [0.84, 7.378, 18.992], [2.122, 1.938, 16.879], [5.302, 9.904, 10.369], [6.042, 9.635, 15.263], [6.901, 7.544, 12.119], [8.617, 2.326, 20.211], [3.385, 4.331, 17.676], [1.885, 5.148, 14.405], [7.891, 3.266, 15.061], [6.634, 1.62, 15.355], [8.166, 3.076, 12.344], [0.935, 0.449, 19.166], [4.56, 1.428, 12.024], [10.739, 0.964, 13.012]]}, "run_times": ["melt and quench of 2 cells with the learned potential PET-MAD, 64 runs (166 atoms): 2,204 to 5,526 s each on 4 vCPUs (AMD EPYC, Intel Xeon).", "r²SCAN relaxation, 127 runs (166 atoms): 460 to 5,782 s each on 16 vCPUs (AMD EPYC, Intel Xeon).", "HSE06 single point, 4 runs (166 atoms): 668 to 1,312 s each on 16 vCPUs (AMD EPYC, Intel Xeon)."]}